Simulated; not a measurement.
{"formula": "Cu11V6O26", "space_group": "P-1", "property": "altermagnetism and spin splitting", "method": {"name": "r²SCAN", "program": "dft", "known_error": "Its classing of a given order agreed with a second analysis for all 137 antiferromagnets in our tests, so it is as sure as the calculated order and structure."}, "notes": ["The remaining notes are on the crystal's structure and ground state.", "r²SCAN can choose the wrong magnetic order, or give one to a crystal that really has none."], "caution": "The crystal's structure or ground state is in some doubt; see the notes after the results.", "values": {"is_altermagnet": false, "largest_spin_moment_within_a_sphere_μB": 0.66}, "structure": {"cell": {"a": 8.044, "b": 8.132, "c": 8.206, "alpha": 106.15, "beta": 107.28, "gamma": 91.01}, "sites": [["Cu", "1a", 0, 0, 0], ["Cu", "2i", 0.1327, 0.7888, 0.2569], ["Cu", "2i", 0.1366, 0.3757, 0.1444], ["Cu", "2i", 0.279, 0.5796, 0.5094], ["Cu", "2i", 0.2796, 0.1625, 0.8571], ["Cu", "2i", 0.4962, 0.2951, 0.6623], ["V", "2i", 0.0775, 0.1908, 0.4385], ["V", "2i", 0.2671, 0.5882, 0.9362], ["V", "2i", 0.4328, 0.0946, 0.2456], ["O", "2i", 0.0249, 1.0039, 0.2494], ["O", "2i", 0.0901, 0.7869, 0.4778], ["O", "2i", 0.1109, 0.3685, 0.3704], ["O", "2i", 0.1142, 0.7271, 0.9933], ["O", "2i", 0.1809, 0.3799, 0.9272], ["O", "2i", 0.2405, 0.1223, 0.0731], ["O", "2i", 0.2603, 0.1851, 0.6112], ["O", "2i", 0.2685, 0.5963, 0.2789], ["O", "2i", 0.284, 0.5727, 0.7359], ["O", "2i", 0.3754, 0.946, 0.3247], ["O", "2i", 0.3924, 0.9595, 0.8196], ["O", "2i", 0.4683, 0.6657, 0.0886], ["O", "2i", 0.4901, 0.2898, 0.4233]], "relaxed_in": "r²SCAN", "starting_structure": "a measured one from the Crystallography Open Database"}, "ground_state": {"method": "r²SCAN", "program": "dft", "energy_above_hull_meV_per_atom": 10, "magnetic_order": "antiferromagnetic"}, "notes_on_the_results": {"notes": ["In the calculated order, spins are parallel out to 2.86 Å, and opposed in all of the Cu4–Cu6 pairs at 2.92 Å and in all of the Cu2–Cu6 pairs at 2.99 Å. An element's sites are numbered as they come in the structure. The real crystal's pattern can be another.", "It isn't an altermagnet, since a translation takes one spin's atoms to the other's, which makes the two spins' bands the same at every k-point. None of the orders that were searched is one.", "The remaining notes are on the crystal's structure and ground state.", "In rougher runs, whose k-points may differ, another magnetic order has nearly the lowest one's energy, and a gap in r²SCAN that is about 0.3 eV narrower.", "Without a U, the gap in r²SCAN of a compound with moments on an open d shell can be several times too narrow."]}}